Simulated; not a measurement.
{"formula": "BaPd4Ga6", "space_group": "P-6m2", "property": "orbital make-up of the electronic states", "method": {"name": "r²SCAN, with Löwdin's projections of the states", "program": "our DFT code", "known_error": "In our tests on 61 crystals, our DFT code and VASP agreed within 0.05 eV on a centre and 1 point on a share nine times in ten, but another choice of orbitals often changes a share by 10 to 60% of itself, and typically moves a centre by 0.1 eV, or by 0.3 for an early metal's d and 0.7 for a metal's p."}, "notes": ["Our DFT code projects the states on free atoms' orbitals, made orthogonal by Löwdin's method, and our own script averages over energy, so counts and shares are approximate.", "A shell's centre is the mean energy of the middle 80% of its filled states, over all its element's atoms, and its marks are the means around their 10% and 90% points. Its count includes its share of the bonds, so a formally empty shell has one too.", "Energies are from the Fermi level, and states are counted down to −12 eV, or −17 for Ba 5p, Ga 4s and Ga 4p. A shell may have gaps between its marks, so its centre is a mean and needn't be a level. Weight in a distant band can pull a mark far out, and the centre too.", "Densities of states are of both spins, and are converged to about 5%, except beside narrow peaks and in dips. Those at the Fermi level are averaged over about 0.1 eV, so beside a steep edge they take in its tail.", "The rest of the states lies in shells that aren't named, such as most elements' outer s, or in no orbital, as between the atoms. Most metals' empty p shells aren't projected on, so their neighbours' counts and shares take in part of that weight.", "The empty d shell of Ba is projected on for the shares, and not for the counts.", "The d shell of Ba is wide enough to take in part of the neighbours' states, so its weight at the Fermi level can be too high.", "These states are calculated without spin–orbit coupling, which would split Ba 5p."], "structure": {"cell": {"a": 7.39, "c": 4.159}, "sites": [["Ba", "1a", 0, 0, 0], ["Pd", "1c", "1/3", "2/3", 0], ["Pd", "3k", 0.793, 0.207, 0.5], ["Ga", "3j", 0.5354, 0.4646, 0], ["Ga", "3k", 0.2037, 0.7963, 0.5]], "relaxed_in": "r²SCAN", "starting_structure": "a calculated one from the Alexandria database"}, "values": {"filled_shells": {"Ba 5p": {"electrons_per_atom": 5.9, "centre_eV": -13.21, "lower_mark_eV": -13.4, "upper_mark_eV": -11.4}, "Pd 4d": {"electrons_per_atom": 9.3, "centre_eV": -3.42, "lower_mark_eV": -5.1, "upper_mark_eV": -2.0}, "Ga 4s": {"electrons_per_atom": 1.2, "centre_eV": -6.15, "lower_mark_eV": -9.3, "upper_mark_eV": -1.3}, "Ga 4p": {"electrons_per_atom": 2.1, "centre_eV": -3.47, "lower_mark_eV": -8.2, "upper_mark_eV": -0.6}}, "states_at_the_fermi_level_per_eV_per_atom": 0.31, "mean_states_per_eV_per_atom_in_ranges_from_the_fermi_level": {"−1.5 to 0 eV": 0.43, "−0.3 to 0 eV": 0.32, "0 to 0.3 eV": 0.33, "0 to 1.5 eV": 0.31}, "shares_at_the_fermi_level_percent": {"Ga 4p": 48, "Pd 4d": 24, "Ga 4s": 13, "Ba 5d": 9, "the rest": 6}, "states_at_the_fermi_level_per_eV_per_atom_of_its_element": {"Ba 5d": 0.31, "Pd 4d": 0.2, "Ga 4s": 0.077, "Ga 4p": 0.27}}, "ground_state": {"method": "r²SCAN", "program": "our DFT code", "energy_above_hull_meV_per_atom": 56, "magnetic_order": "none"}, "notes_on_the_results": {"notes": ["Within 1.5 eV of the Fermi level the density of states, per eV and atom and averaged over about 0.1 eV, is highest (0.59) at −1.45 eV. Within 1.5 eV of the Fermi level it is lowest (0.25) at +0.80 eV."]}, "run_times": {"this_property": ["Our DFT code, r²SCAN single point with density of states, 2 runs (11 atoms, 324 k-points, 1,936-point k-mesh for the density of states): 37 to 42 s each on 16 vCPUs (AMD EPYC).", "Of these, the runs added for the analysis of the shells (methods run: r²SCAN) used 9.9 vCPU-minutes.", "Of these, the runs added for the analysis of the Fermi level (methods run: r²SCAN) used 11 vCPU-minutes.", "A calculation may also rest on runs that weren't added for it."]}}